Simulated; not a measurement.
{"material": "A free film of α-PbO₂-type (Pbcn) SnO2 with (001) faces, 7 layers of cations thick, at its crystal's own lattice, bare", "series": ["A free film of a compound in the phase α-PbO₂-type (Pbcn) with (001) faces, 7 layers of cations thick, at its crystal's own lattice, bare. What changes is the compound.", "A free film of α-PbO₂-type (Pbcn) SnO2 with (001) faces, at its crystal's own lattice, bare. What changes is the thickness."], "method": "Plane-wave PAW DFT in VASP 6.6.1, with static nuclei and a 600 eV cutoff, on a neutral periodic film of Sn14O28 with 14 Å of vacuum and a dipole correction. It was cut from the crystal's r²SCAN+rVV10 structure (indexed on a cell of 4.724, 5.730 and 5.230 Å at 90.0°, 90.0° and 90.0°), with a face of 4.724 × 5.730 Å at 90.0°. Energies are on a 2×3 k-mesh that is shifted off Γ. Levels are on a 4×4 one with Γ, which can miss a band's edge, and so are HSE06's energies, as differences from r²SCAN+rVV10's. One-shot HSE06 is HSE06's energy and levels on r²SCAN+rVV10's orbitals, without self-consistency. There is no vibrational energy, substrate or electrode. The learned potential PET-MAD, with an electrostatic term of ours, relaxed 178 arrangements of a face on 1 cut between the layers of cations, with the inside held, and then 10 whole films. It also relaxed 12 starts made from the forms that like films take at another thickness or strain, in a smaller cell or in a like compound. This film comes from such a start. With steps from PET-MAD, r²SCAN+rVV10 relaxed 3 structures, and this is the lowest that keeps the phase. The others ended +0.08 and +0.15 eV from it. No larger cell was searched, and no other phase unless this film or a like one fell into it. Every atom was free, with no symmetry. The other functionals' values are single points on that structure and on its crystal's. By our own marks, a film keeps its phase if at most a twentieth of its middle layers' bonds break, as few are new, and as vectors they lie within 0.35 Å of the crystal's on average. A bond that moves by over 1.2 Å counts as broken.", "known_errors": ["r²SCAN+rVV10's bare surface energies, as means over Wulff shapes, against 17 measured on oxides, nearly all by calorimetry on powders: 28% off on average (our mark is 25%), and 7 are too large in size; the changes between them are 79% off (mark 50%), and 37 of 49 go the right way. This missed our marks. The measurements disagree too: monoclinic ZrO2 has 3.45 J/m² by its heat of solution (Radha et al., 2009), and 1.93 by that of adsorbing water (Drazin and Castro, 2015).", "r²SCAN+rVV10's shifts of the outer atoms, against 18 from diffraction on TiO2, Al2O3, MgO and ZnO: 64% off on average (our mark is 40%), and 12 are too large in size; 16 of 18 have the right sign. This missed our marks.", "The crystals' ionisation energies in HSE06, one-shot or self-consistent, against 9 from photoemission on oxides and GaN: 7% off on average (our mark is 10%), and 3 are too large in size; the changes between them are 71% off (mark 50%), and 24 of 27 go the right way. This missed our marks.", "A search with twice the effort, from another seed, found a lower form, by over 0.02 J/m², in 0 of 40 bare films that keep their phase. The largest gain was 0.00 J/m², or 0% of their mean surface energy.", "The records give the forms so found, but a film with no such start may have missed as much.", "In PBEsol, Quantum ESPRESSO's energies for each area differ from VASP's by 1.1% on average, in 82 of our bare films.", "On average over the 16 of our bare SnO2 films that had both, one-shot HSE06 differs from self-consistent HSE06 by 1.1% in the energy for each area, +0.05 eV (+0.6%) in the ionisation energy and +0.01 eV (+0.5%) in the gap."], "thickness_at_the_crystal's_density_nm": 1.83, "r²SCAN+rVV10_phase": "Of the 48 bonds that its middle has as cut, it has broken 0, and it has made 0 new. As vectors they lie 0.06 Å from the crystal's. The coordination there is 6.0. So it keeps its phase.", "energies": {"about": "The film's energy over that of its crystal, for the area of its two faces, so it's their mean.", "surface_energy_J_per_m2": {"r²SCAN+rVV10": 1.897, "r²SCAN": 1.663, "PBEsol": 1.512, "LDA": 1.771, "one-shot HSE06": 1.558, "spread_as_percent_of_the_main_value": 20}, "the_compound's_usual_phase": "rutile (P4₂/mnm)", "the_film's_energy_over_that_phase's_crystal_meV_per_cation": {"r²SCAN+rVV10": 499.1, "r²SCAN": 451.8, "PBEsol": 407.5, "LDA": 464.3, "one-shot HSE06": 435.7}, "its_own_crystal's_part_of_that_meV_per_cation": {"r²SCAN+rVV10": 41.3, "r²SCAN": 50.4, "PBEsol": 42.4, "LDA": 36.8, "one-shot HSE06": 59.5}}, "r²SCAN+rVV10_stress": {"about": "The film's stress beyond its crystal's, as the mean of its two faces. It's positive where a face would shrink, and x is along the cell's first axis.", "surface_stress_N_per_m": {"xx": 3.06, "yy": 2.75, "xy": 0.0}}, "levels_eV": {"the_top's_vacuum_over_the_bottom's": {"r²SCAN+rVV10": 0.01, "r²SCAN": 0.01, "PBEsol": 0.01, "LDA": 0.01}, "about_the_edges": "Against the vacuum beside each face. The film's own edges are its last filled and first empty levels, wherever in the film they lie. The crystal's edges are those of the bulk, placed by the mean potential at the middle layers' cations, so they leave out surface states and confinement.", "the_film's_own_edges": {"r²SCAN+rVV10": {"top": {"ionisation_energy": 7.54, "electron_affinity": 6.3}, "bottom": {"ionisation_energy": 7.53, "electron_affinity": 6.29}, "gap": 1.24}, "one-shot HSE06": {"top": {"ionisation_energy": 8.4, "electron_affinity": 6.11}, "bottom": {"ionisation_energy": 8.39, "electron_affinity": 6.1}, "gap": 2.29}}, "the_crystal's_edges": {"r²SCAN+rVV10": {"top": {"ionisation_energy": 8.28, "electron_affinity": 6.18}, "bottom": {"ionisation_energy": 8.28, "electron_affinity": 6.18}, "gap": 2.1}, "one-shot HSE06": {"top": {"ionisation_energy": 9.13, "electron_affinity": 5.96}, "bottom": {"ionisation_energy": 9.13, "electron_affinity": 5.96}, "gap": 3.17}}}, "r²SCAN+rVV10_structure": {"about": "Coordinations are Hoppe's effective ones, with their weighted bond lengths. An anion's charge is Bader's, with its hydrogens'. A face's anions are those down to 1.2 Å under its outer layer of cations.", "space_group_within_0.05_A": "Pnc2", "its_cut_leaves_two_like_faces": true, "the_crystal": {"coordination": 6.0, "bond_A": 2.063, "bader_charge_e": 2.59, "anions": ["8 O on 3 cations at 2.07 Å, -1.30 e"]}, "layers_of_cations_from_the_top": {"coordination": [4.8, 6.0, 6.0, 6.0, 6.0, 6.0, 4.8], "bond_A": [2.041, 2.062, 2.062, 2.065, 2.062, 2.062, 2.041], "bader_charge_e": [2.47, 2.59, 2.59, 2.59, 2.59, 2.59, 2.47]}, "spacings_between_them_A": [2.627, 2.657, 2.611, 2.61, 2.657, 2.627], "their_changes_from_the_crystal's_percent": [0.5, 1.6, -0.2, -0.2, 1.6, 0.5], "each_face's_anions_and_any_foreign_ones_inside": {"top": ["2 O on 2 cations at 1.99 Å, -1.20 e", "2 O on 3 cations at 2.13 Å, -1.26 e"], "bottom": ["2 O on 2 cations at 1.99 Å, -1.20 e", "2 O on 3 cations at 2.13 Å, -1.26 e"]}, "cell_A": [[4.724, 0.0, 0.0], [0.0, 5.73, 0.0], [0.0, 0.0, 31.6]], "fractional_positions": {"O": "0.1892 0.1209 0.7781; 0.3107 0.6209 0.7781; 0.6964 0.1961 0.7268; 0.8034 0.6962 0.7268; 0.2944 0.9409 0.6912; 0.2054 0.4409 0.6912; 0.7889 0.0011 0.6393; 0.7109 0.5011 0.6393; 0.2807 0.2620 0.6105; 0.2191 0.7620 0.6105; 0.7660 0.7706 0.5545; 0.7338 0.2706 0.5545; 0.2687 0.4810 0.5281; 0.2310 0.9810 0.5281; 0.7686 0.9811 0.4719; 0.7309 0.4811 0.4719; 0.2659 0.2707 0.4455; 0.2337 0.7707 0.4455; 0.7189 0.2621 0.3895; 0.7806 0.7621 0.3895; 0.2888 0.5013 0.3607; 0.2107 0.0013 0.3607; 0.7943 0.4412 0.3088; 0.7052 0.9412 0.3088; 0.1962 0.6965 0.2732; 0.3032 0.1965 0.2732; 0.6888 0.6212 0.2219; 0.8106 0.1212 0.2219", "Sn": "0.4608 0.9016 0.7498; 0.0391 0.4016 0.7498; 0.5056 0.2233 0.6667; 0.9942 0.7233 0.6667; 0.4962 0.5410 0.5826; 0.0035 0.0410 0.5826; 0.4998 0.2093 0.5000; 0.9998 0.7093 0.5000; 0.9961 0.0411 0.4174; 0.5035 0.5411 0.4174; 0.0055 0.7236 0.3333; 0.4940 0.2236 0.3333; 0.5389 0.9020 0.2502; 0.9605 0.4020 0.2502"}}, "run_times": ["a crystal's r²SCAN+rVV10 relaxation in VASP, with steps from PET-MAD, 2 runs (6 to 12 atoms): 398 to 861 s each on 16 vCPUs (AMD EPYC).", "a search of the faces with the learned potential PET-MAD, 2 runs (42 atoms): 80 to 126 s each on 16 vCPUs (AMD EPYC).", "a film's r²SCAN+rVV10 relaxation in VASP, with steps from PET-MAD, 3 runs (42 atoms): 676 to 1,558 s each on 16 vCPUs (AMD EPYC, Intel Xeon).", "relaxations with the learned potential PET-MAD, 2 runs (42 atoms): 32 to 36 s each on 8 vCPUs (AMD EPYC, Intel Xeon).", "a film's single points in VASP, in r²SCAN+rVV10, r²SCAN, PBEsol and the LDA, with Bader's charges by critic2 (42 atoms): 1,473 s on 16 vCPUs (Intel Xeon).", "a film's one-shot HSE06 single point in VASP, after one in r²SCAN+rVV10 (42 atoms): 1,216 s on 32 vCPUs (Intel Xeon).", "a crystal's single points in VASP, in r²SCAN+rVV10, r²SCAN, PBEsol and the LDA, with Bader's charges by critic2, 3 runs (6 to 12 atoms): 265 to 864 s each on 16 vCPUs (AMD EPYC, Intel Xeon).", "a crystal's one-shot HSE06 single point in VASP, after one in r²SCAN+rVV10, 3 runs (6 to 12 atoms): 343 to 1,711 s each on 16 vCPUs (AMD EPYC, Intel Xeon)."]}